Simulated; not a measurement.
{"film": "amorphous In–Ga–Zn oxide (In:Ga:Zn = 5:1:6)", "defect": "an oxygen vacancy", "method": "Plane-wave PAW DFT in VASP 6.6.1, with the potentials In_d, Ga_d_GW, Zn, O and H, at 450 eV, in a periodic amorphous cell of about 72 metal atoms, made self-consistent at the one k-point (¼, ¼, ¼). Each run begins with a rough one in PBEsol, which in a charged cell gives a BRMIX warning, as it starts from neutral atoms. Every run is a single point at a structure that r²SCAN relaxed in our DFT code, in a cell that a learned potential had quenched. A defect's structure is a minimum from a search about one site. It needn't be the lowest there, nor its charge the stable one. The cell has one defect for about 100 O, and a uniform background cancels any charge. Its O are matched to the perfect film's by the least movement, which also names any vacant site, and a distance from the defect is from the nearest of that site and its H. r²SCAN and LAK are meta-GGAs, and HSE06 is a screened hybrid. A hyperfine coupling, as ESR or ENDOR sees it, is between the cell's one unpaired electron and a nucleus, with the atoms at rest, scalar relativity and no spin–orbit coupling. It has an isotropic (Fermi contact) part and a dipolar one, and its principal values include both. The core's polarisation is included for O, and left out for the metals. The nuclear g-factors are 5.586 for ¹H, −0.758 for ¹⁷O, 1.231 for ¹¹⁵In, 1.344 for ⁶⁹Ga and 0.350 for ⁶⁷Zn, from PySCF's table. An atom's spin is that within its own sphere, so the atoms' spins add up to less than one, and H's small sphere holds only about 37% of a neutral H atom's. The spread is the share of the atoms over which the spin lies, by the participation ratio of their spins' sizes. The pattern's standard deviation is that in field of all the ESR lines together, resolved splittings included, from the couplings of all the cell's In, Ga and H, taken as those isotopes, over all directions, at a g of 2 and in a much greater field. It isn't one line's width, and where one nucleus gives most of it, ESR may see separate lines. In, Ga and Zn count as bonded to O within 2.65, 2.35 and 2.5 Å, and to H within 2.45, 2.2 and 2.25, and H to O within 1.3.", "film's_making": "The film is modelled by 7 cubic, periodic and stoichiometric cells of 162 atoms, with no surface and no hydrogen of their own. A learned potential cooled each from a melt, at 10 K/ps from 1,900 to 700 K, at no pressure. 1 more of this film's cells was dropped for beginning to crystallise. r²SCAN relaxed the cells to zero pressure, though a cube keeps a shear stress of about 1 GPa, and aged them: it put a vacancy (neutral, and +2) or a proton at each O, or a hydride beside each metal atom, relaxed, undid that and relaxed again, and kept any form that was over 0.04 eV lower with no O–O or metal–metal bond. A wider search can still find lower ones. A sputtered or ALD film isn't made so, and its structure may differ.", "known_errors": "Such a form is almost never the stable one, and many sites have none. Of about 2,100, 99% lay over the mean of the two neighbouring charges in HSE06, and a neutral H atom by 1.7 to 3.2 eV. In eight small radicals in r²SCAN, each element's largest principal values were on average within 3% of those of PySCF with all electrons. In another, whose spin lies in a p orbital of O, r²SCAN's isotropic part there was 50% too large, and HSE06's 4%. At a Zn with spin in its d shell, the core's term that is left out can exceed the isotropic coupling. In six defects' cells in r²SCAN, four k-points moved the largest isotropic coupling by at most 3%, though in three the gap closed, so a larger cell, which wasn't tried, might not hold the electron so. LAK's and HSE06's values are at r²SCAN's structure, and would differ at their own. No second code has repeated a film.", "lab_check": "Against the largest principal values at ten nuclei, of interstitial Zn in ZnSe, H in CaF₂, muonium in MgO and the radicals ZnH, GaO and InO, HSE06's median miss was 5%, with eight within 30%, which passes our bars of 15% and three quarters. r²SCAN's was 5%, and LAK's 6%. But the only Ga and In among them, in GaO and InO, were 46 and 68% too small in HSE06, 30 and 44% in r²SCAN, and 10 and 12% in LAK. We found no measured coupling of a vacancy, or in a film.", "series": "Hyperfine couplings: oxygen vacancies in amorphous In–Ga–Zn oxide (In:Ga:Zn = 5:1:6)", "cell": {"name": "cell 3, site 79", "atoms_with_no_defect": "In30 Ga6 Zn36 O90", "side_Å": 12.78, "film's_density_g/cm³": 6.14}, "charge": "+1", "metals_about_the_vacant_site_in_the_perfect_film": "In2Zn2", "atoms_within_4_Å_of_the_defect_or_described_below,_by_their_numbers_in_this_cell,_xyz_in_Å": "the vacant site: 0.00 0.00 0.00; Zn 39: 0.01 -1.98 0.77; In 8: 0.92 0.06 -1.92; Zn 65: 1.05 0.35 1.87; In 14: -1.06 1.99 -0.25; O 82: -0.18 1.91 1.61; O 158: 1.67 -1.43 1.42; O 145: 0.45 2.03 -1.67; O 89: -0.69 -2.52 -0.83; O 72: 3.01 0.49 -1.23; O 140: -3.01 1.39 0.02; O 117: 2.49 1.63 1.70; O 92: -1.18 -2.20 2.37; Ga 31: -3.73 -0.27 -0.01; O 95: -3.22 -0.87 -1.73; Zn 69: -2.40 0.39 -2.91; O 93: 0.61 0.11 3.77; O 116: 1.58 -1.24 -3.32; Ga 35: 3.70 1.13 0.43; Zn 62: -2.46 -2.64 -1.49; O 133: -0.76 0.23 -3.83; Zn 71: 1.25 3.34 1.66; O 122: 2.47 -2.92 -1.07; In 17: 2.74 -1.97 3.14; In 9: 4.37 1.14 -2.75", "about_this_form": ["This form is a minimum in r²SCAN, but not in HSE06. Relaxing it in HSE06 in our DFT code led to another structure, with a move of 0.6 Å. All values here, HSE06's included, are at r²SCAN's structure.", "In r²SCAN this form's highest filled level lies over the conduction edge or within 0.6 eV of it, so in a larger cell the band may take its electrons."], "electrons": "one more than O²⁻, OH⁻, H⁻ and H₂ need", "spin's_spread": {"r²SCAN": 0.074, "LAK": 0.061, "HSE06": 0.049}, "atom_with_the_most_spin_in_its_sphere": {"r²SCAN": "In 8", "LAK": "In 8", "HSE06": "In 8"}, "nuclei,_which_are_any_H_and_the_atoms_with_the_most_spin_or_contact_density": [{"nucleus": "¹¹⁵In of atom 8", "neighbours": "O at 2.01, 2.05, 2.25 and 2.54 Å; nearest metal In at 3.24 Å", "from_the_defect_Å": 2.13, "in_the_perfect_film": "O at 1.98, 2.02, 2.12 and 2.22 Å; nearest metal In at 3.15 Å", "moved_from_there_Å": 0.08, "spin_in_s,_p_and_d": {"r²SCAN": "0.077 0.052 0.009", "LAK": "0.086 0.063 0.007", "HSE06": "0.098 0.057 0.011"}, "isotropic_coupling_MHz": {"r²SCAN": 2397, "LAK": 2572, "HSE06": 2787}, "principal_values_MHz": {"r²SCAN": [2338, 2343, 2510], "LAK": [2503, 2506, 2706], "HSE06": [2718, 2723, 2921]}}, {"nucleus": "¹⁷O of atom 145", "neighbours_(and_how_many_O_each_metal_has)": "Zn at 2.02 Å (4 O), In at 2.05 Å (4 O), In at 2.07 Å (4 O)", "from_the_defect_Å": 2.67, "in_the_perfect_film": "Zn at 1.96 Å (4 O), In at 2.02 Å (4 O), In at 2.12 Å (5 O)", "moved_from_there_Å": 0.22, "spin_in_s,_p_and_d": {"r²SCAN": "0.010 0.092 0.000", "LAK": "0.010 0.100 0.000", "HSE06": "0.012 0.101 0.000"}, "isotropic_coupling_MHz": {"r²SCAN": -89, "LAK": -95, "HSE06": -100}, "principal_values_MHz": {"r²SCAN": [-71, -72, -126], "LAK": [-77, -77, -130], "HSE06": [-79, -80, -142]}}, {"nucleus": "¹⁷O of atom 89", "neighbours_(and_how_many_O_each_metal_has)": "Zn at 1.83 Å (3 O), Zn at 1.89 Å (4 O), Zn at 2.00 Å (4 O)", "from_the_defect_Å": 2.74, "in_the_perfect_film": "Zn at 1.87 Å (4 O), Zn at 1.87 Å (4 O), Zn at 1.93 Å (4 O)", "moved_from_there_Å": 0.22, "spin_in_s,_p_and_d": {"r²SCAN": "0.005 0.030 0.000", "LAK": "0.006 0.037 0.000", "HSE06": "0.006 0.027 0.000"}, "isotropic_coupling_MHz": {"r²SCAN": -47.0, "LAK": -52.0, "HSE06": -50.3}, "principal_values_MHz": {"r²SCAN": [-40.9, -41.3, -58.9], "LAK": [-45.3, -45.5, -65.0], "HSE06": [-44.1, -44.7, -62.1]}}, {"nucleus": "¹¹⁵In of atom 14", "neighbours": "O at 2.06, 2.06, 2.07 and 2.07 Å; nearest metal Zn at 3.03 Å", "from_the_defect_Å": 2.27, "in_the_perfect_film": "O at 2.07, 2.09, 2.11, 2.12 and 2.19 Å; nearest metal Zn at 3.06 Å", "moved_from_there_Å": 0.13, "spin_in_s,_p_and_d": {"r²SCAN": "0.010 0.003 0.003", "LAK": "0.008 0.001 0.004", "HSE06": "0.011 0.004 0.004"}, "isotropic_coupling_MHz": {"r²SCAN": 311, "LAK": 241, "HSE06": 319}, "principal_values_MHz": {"r²SCAN": [302, 304, 328], "LAK": [229, 232, 261], "HSE06": [308, 310, 339]}}, {"nucleus": "¹¹⁵In of atom 17", "neighbours": "O at 2.06, 2.10, 2.16, 2.23 and 2.37 Å; nearest metal Zn at 3.14 Å", "from_the_defect_Å": 4.61, "in_the_perfect_film": "O at 2.09, 2.09, 2.20, 2.34, 2.37 and 2.44 Å; nearest metal Zn at 3.20 Å", "moved_from_there_Å": 0.15, "spin_in_s,_p_and_d": {"r²SCAN": "0.005 0.001 0.000", "LAK": "0.005 0.002 0.000", "HSE06": "0.005 0.002 0.000"}, "isotropic_coupling_MHz": {"r²SCAN": 157, "LAK": 126, "HSE06": 137}, "principal_values_MHz": {"r²SCAN": [155, 155, 160], "LAK": [124, 125, 130], "HSE06": [135, 135, 140]}}, {"nucleus": "¹¹⁵In of atom 9", "neighbours": "O at 2.04, 2.08, 2.14, 2.20 and 2.27 Å; nearest metal Zn at 3.19 Å", "from_the_defect_Å": 5.29, "in_the_perfect_film": "O at 2.04, 2.10, 2.14, 2.22 and 2.24 Å; nearest metal Zn at 3.20 Å", "moved_from_there_Å": 0.03, "spin_in_s,_p_and_d": {"r²SCAN": "0.003 0.001 0.000", "LAK": "0.003 0.001 0.000", "HSE06": "0.003 0.001 0.000"}, "isotropic_coupling_MHz": {"r²SCAN": 99, "LAK": 80, "HSE06": 85}, "principal_values_MHz": {"r²SCAN": [97, 98, 102], "LAK": [78, 78, 82], "HSE06": [84, 84, 88]}}], "ESR_pattern's_standard_deviation_mT": {"whole": {"r²SCAN": 249.4, "LAK": 265.9, "HSE06": 288.7}, "without_the_nucleus_that_adds_most": {"r²SCAN": 40.4, "LAK": 30.8, "HSE06": 37.9}}, "run_times": ["r²SCAN single point with spin, and hyperfine couplings, in VASP (161 atoms): 2,016 s on 16 vCPUs (AMD EPYC).", "LAK single point with spin, and hyperfine couplings, in VASP (161 atoms): 2,664 s on 16 vCPUs (AMD EPYC).", "HSE06 single point with spin, and hyperfine couplings, in VASP (161 atoms): 4,091 s on 32 vCPUs (AMD EPYC)."]}